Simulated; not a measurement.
{"formula": "Ga2Te3", "space_group": "Imm2", "property": "quasiparticle band gap", "method": {"name": "G₀W₀ from r²SCAN, without phonons or spin–orbit coupling, but for the values that name the coupling", "program": "dft", "known_error": "In our tests on 16 semiconductors with heavy atoms, none an oxide, G₀W₀ from r²SCAN missed the measured band gap by 0.2 eV on average without spin–orbit coupling, and by 0.13 with it."}, "notes": ["For the gap with spin–orbit coupling, each band edge is moved as the coupling moves it in r²SCAN.", "The DFT code gives the quasiparticle levels, and our own scripts extrapolate them in plane waves and k-points and interpolate them onto a denser mesh of k-points.", "Coordinates of k are in the reciprocal axes of the conventional cell."], "structure": {"cell": {"a": 4.155, "b": 12.533, "c": 6.013}, "sites": [["Ga", "4d", 0, 0.1613, 0], ["Te", "2a", 0, 0, 0.2603], ["Te", "4d", 0, 0.3439, 0.2208]], "relaxed_in": "r²SCAN+rVV10", "starting_structure": "a calculated one from the Materials Project"}, "values": {"band_gap_eV": 1.21, "gap_type": "indirect", "valence_top_at": "zone-boundary point k = (0, 1, 0)", "conduction_bottom_at": "near k = (0, 1, 0.35)", "least_direct_gap_eV": 1.42, "least_direct_gap_at": "Γ", "numerical_error_eV": 0.06, "quasiparticle_weight_at_valence_top": 0.76, "quasiparticle_weight_at_conduction_bottom": 0.78, "gap_between_the_same_states_in_r²SCAN_eV": 0.53, "gap_between_the_same_states_with_bare_exchange_eV": 6.0, "band_gap_with_spin_orbit_eV": 1.2, "valence_top_with_spin_orbit_at": "Γ", "conduction_bottom_with_spin_orbit_at": "near k = (0, 0.9, 0.36)", "least_direct_gap_with_spin_orbit_eV": 1.33}, "measured": ["Measured on Ga2Te3 (F-43m): band gap 1.3 eV.", "Measured on Ga2Te3 (sphalerite, F-43m): band gap 1.35 eV (298 K).", "Measured on Ga2Te3 (defect zincblende, F-43m): band gap 1.35 eV."], "ground_state": {"method": "r²SCAN+rVV10", "program": "dft", "energy_above_hull_meV_per_atom": 11, "band_gap_eV": 0.52, "band_gap_with_spin_orbit_eV": 0.54, "magnetic_order": "none"}, "notes_on_the_results": {"notes": ["G₀W₀ starts from r²SCAN without rVV10, whose gap on this structure is 0.53 eV.", "On 72 k-points, with the screening and the empty bands cut off at 100 eV, G₀W₀'s gap is an unconverged 1.15 eV. Extrapolating the mesh, from 36 and 72 points, changes that by +0.04 eV. Extrapolating the basis, by runs with harder PAW files and cutoffs of up to 260 eV on a coarser mesh, and by a remainder that is fitted to higher cutoffs in small cells, changes it by +0.01 eV. The numerical error is about ±0.06 eV, mostly from the basis.", "Spin–orbit coupling changes r²SCAN's gap by under 0.02 eV.", "The remaining notes are on the crystal's structure and ground state.", "The crystal lies 11 meV per atom above another structure of this formula, one from the Materials Project in space group Cc."]}, "run_times": {"this_property": ["G₀W₀@r²SCAN quasiparticle energies with their ground state, 4 runs (5 atoms): from 10 s (2×2×2 k-mesh, 393 bands, 100 eV screening cutoff) to 38 s (2×2×2 k-mesh, 799 bands, 165 eV screening cutoff) on 4 vCPUs (AMD EPYC), summing to 99 s.", "G₀W₀@r²SCAN quasiparticle energies with their ground state, 2 runs (5 atoms): 20 s (72 k-points, 393 bands, 100 eV screening cutoff) and 30 s (2×2×2 k-mesh, 1,536 bands, 260 eV screening cutoff) on 16 vCPUs (AMD EPYC).", "r²SCAN+rVV10 single point with band energies, 2 runs (5 atoms, 135 k-points): 8 s (bands at 3 k-points) and 10 s (bands at 15 k-points) on 4 vCPUs (AMD EPYC).", "r²SCAN single point, 2 runs (5 atoms): 10 s (64 k-points) and 16 s (243 k-points) on 4 vCPUs (AMD EPYC).", "r²SCAN single point with band energies, 2 runs (5 atoms, 135 k-points): 12 s (bands at 28 k-points) and 20 s (bands at 164 k-points) on 4 vCPUs (AMD EPYC).", "r²SCAN+SOC single point with band energies (5 atoms, 120 k-points, with a search for the band edges over many further k-points): 10 s on 16 vCPUs (AMD EPYC).", "r²SCAN single point with band energies (5 atoms, 135 k-points, bands at 3 k-points): 8 s on 4 vCPUs (AMD EPYC).", "Together these used 28 vCPU-minutes."]}}